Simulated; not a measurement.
{"formula": "InAl3P4", "space_group": "P-43m", "property": "vacancy", "of": {"defect": "Al vacancy", "charge": 0}, "method": {"name": "r²SCAN supercell, relaxed in a fixed cell", "program": "our DFT code", "known_error": "In 25 pure metals the vacancy's energy was 0.3 eV from the measured one on average and up to 1.1 eV off, and five vacancies other than O's in compounds with a gap were 0.2 to 1.1 eV too low; no alloy or metallic compound was checked, and of magnetic compounds only two oxides, whose O vacancies were 0.3 and 0.9 eV too high."}, "notes": ["It is in a supercell of 64 atoms that repeats every 11.2 Å.", "In the compound the chemical potential of Al is at most its element's, and wherever it is lower, the vacancy costs less by as much.", "Only the neutral defect was calculated, though in a crystal with a gap a charged one may cost less.", "The remaining notes are on the crystal's structure and ground state.", "The gap in r²SCAN is typically 20 to 30% too narrow, by our tests."], "values": {"formation_energy_with_its_atom_put_in_its_element_eV": 5.48, "the_same_with_no_atom_moved_eV": 5.52, "element_as": "fcc Al (space group Fm-3m)", "change_of_net_moment_muB": 3.0}, "structure": {"cell": {"a": 5.58}, "sites": [["In", "1a", 0, 0, 0], ["Al", "3c", 0, 0.5, 0.5], ["P", "4e", 0.261, 0.261, 0.261]], "relaxed_in": "r²SCAN", "starting_structure": "an ordered model of a disordered alloy, made by putting other elements into a structure from the Materials Project or the Crystallography Open Database and relaxing it with the learned potential PET-OMat"}, "ground_state": {"method": "r²SCAN", "program": "our DFT code", "energy_above_hull_meV_per_atom": 12, "magnetic_order": "none"}, "repeats": [{"of": "a vacancy", "report": ["Vacancy of Al, by VASP in r²SCAN, with the atoms where our DFT code left them: 5.49 eV, against fcc Al (space group Fm-3m). It has a moment of 2.98 μB.", "It ran on the relaxation's k-points, where it gave 5.47 eV, and takes the first calculation's correction for finer ones. Its own bands weren't checked for crowding by electrons or holes.", "The repeat keeps the first calculation's atoms and supercell, so it doesn't show whether a lower form was missed, or test the supercell's size."]}], "notes_on_the_results": {"notes": ["Relaxing moves the nearest atoms: 4 P by 0.02 Å outwards.", "The crystal's gap in r²SCAN is 2.05 eV, and the vacancy leaves 3.0 empty states in it, about 0.6 eV above the valence band (from 0.3 to 0.8 eV in this cell).", "A learned potential (PET-OMat) gave DFT its first guess, and found no other low minimum by pushing the atoms around this vacancy. Two further starting structures for DFT had a new bond between two of the vacancy's anions. Those gave no clearly lower form."]}, "run_times": {"this_property": ["The learned potential PET-OMat, relaxations of a supercell with a vacancy (63 atoms, 1 defect position): 27 s on 16 vCPUs (Intel Xeon).", "Our DFT code, r²SCAN relaxation in a fixed cell, 7 runs (4 k-points): from 10 s (64 atoms, 4 steps) to 63 s (63 atoms, spin-polarised, 6 steps) on 16 vCPUs (AMD EPYC), summing to 3.6 min.", "Our DFT code, r²SCAN single point, 5 runs: from 5 s (8 atoms, 32 k-points) to 49 s (63 atoms, 4 k-points, spin-polarised) on 4 vCPUs (AMD EPYC), summing to 2.6 min.", "Our DFT code, r²SCAN single point, 11 runs (63 atoms, spin-polarised): from 15 s (4 k-points) to 38 s (3×3×3 k-mesh) on 16 vCPUs (AMD EPYC), summing to 4.3 min.", "Together these used 2.4 vCPU-hours.", "Its runs, timed or not, include those on the perfect crystal, but not any shared ones behind its element's energy."]}}